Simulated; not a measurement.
{"formula": "Sr5Ir6O18", "space_group": "Im-3", "property": "electric field gradients and quadrupole couplings", "method": {"name": "r²SCAN", "program": "dft", "known_error": "These runs use's own PAW data, which differ from the ground state's."}, "notes": ["The gradients are for atoms at rest. Vzz is the tensor's principal value of largest size. A coupling is the size of eQVzz/h, for the isotope's tabulated quadrupole moment Q (Stone, IAEA, INDC(NDS)-0833, 2021). A site's number counts its element's sites in the structure's order.", "Spin–orbit coupling is left out, which can move the gradients at and beside Ir. In our tests it moved some heavy elements' by next to nothing, and Bi's in Bi₂Se₃ by over half."], "caution": "The crystal's structure or ground state is in some doubt; see the notes after the results.", "structure": {"cell": {"a": 9.296}, "sites": [["Sr", "2a", 0, 0, 0], ["Sr", "8c", 0.25, 0.25, 0.25], ["Ir", "12e", 0.1557, 0, 0.5], ["O", "12d", 0.3464, 0, 0], ["O", "24g", 0, 0.3359, 0.2896]], "relaxed_in": "r²SCAN", "starting_structure": "a calculated one from the Materials Project"}, "values": {"sites": {"Sr1": {"Vzz_1e21_V_per_m2": 0.0}, "Sr2": {"Vzz_1e21_V_per_m2": 17.8, "asymmetry": 0.0, "isotope": "87Sr", "quadrupole_coupling_size_MHz": 131, "highest_NQR_line_MHz": 21.8}, "Ir": {"Vzz_1e21_V_per_m2": -27.6, "asymmetry": 0.01, "Vzz_axis": "along ⟨100⟩", "isotope": "191Ir", "quadrupole_coupling_size_MHz": 545, "highest_NQR_line_MHz": 273}, "O1": {"Vzz_1e21_V_per_m2": -6.7, "asymmetry": 0.11, "isotope": "17O", "quadrupole_coupling_size_MHz": 4.15, "highest_NQR_line_MHz": 1.24}, "O2": {"Vzz_1e21_V_per_m2": 7.74, "asymmetry": 0.12, "isotope": "17O", "quadrupole_coupling_size_MHz": 4.79, "highest_NQR_line_MHz": 1.43}}}, "ground_state": {"method": "r²SCAN", "program": "dft", "energy_above_hull_meV_per_atom": 148, "magnetic_order": "none"}, "notes_on_the_results": {"notes": ["Among the atoms of Ir, Vzz lies along 3 different directions.", "By Löwdin's projections in the DFT code, Ir's d orbitals hold 6.99 electrons, and dxy + dx²−y² − (dxz + dyz)/2 − dz² is −0.47, with z along the axis of Vzz. These counts move charge from anions to cations, so they compare only between sites with like neighbours, and to about 0.03 electron. A positive imbalance makes Vzz more positive, but uneven p orbitals, which aren't counted, often outweigh it.", "The gradient at Ir is less sure than the known error says.", "At Sr2, O1 and O2, a coarser mesh of k-points may change the gradient by up to a quarter, or by 0.04 × 10²¹ V/m² where it is small.", "The remaining notes are on the crystal's structure and ground state.", "Started from a learned potential's guess instead, DFT relaxes the crystal into another form, with space group C2/m and 13.58 Å³ per atom, which is 33 meV per atom lower, and which the energy above the hull doesn't count.", "Another structure of this formula, one from the Materials Project in space group Im-3 too, with much the same sites but 2% smaller in volume, lies 18 meV per atom below the crystal."]}, "run_times": {"this_property": ["r²SCAN single point with electric field gradients (29 atoms, 256 k-points): 34 s on 4 vCPUs (Intel Xeon).", "r²SCAN single point with electric field gradients on a coarser k-mesh as a check (29 atoms, 5×5×5 k-mesh): 21 s on 4 vCPUs (Intel Xeon).", "r²SCAN single point (29 atoms, 6×6×6 k-mesh): 8 s on 16 vCPUs (AMD EPYC).", "Together these used 5.8 vCPU-minutes."]}}